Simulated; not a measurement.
{"formula": "SrLaMg2Rh", "space_group": "P4/mmm", "property": "orbital make-up of the electronic states", "method": {"name": "r²SCAN, with Löwdin's projections of the states", "program": "our DFT code", "known_error": "In our tests on 61 crystals, our DFT code and VASP agreed within 0.05 eV on a centre and 1 point on a share nine times in ten, but another choice of orbitals often changes a share by 10 to 60% of itself, and typically moves a centre by 0.1 eV, or by 0.3 for an early metal's d and 0.7 for a metal's p."}, "notes": ["Our DFT code projects the states on free atoms' orbitals, made orthogonal by Löwdin's method, and our own script averages over energy, so counts and shares are approximate.", "A shell's centre is the mean energy of the middle 80% of its filled states, over all its element's atoms, and its marks are the means around their 10% and 90% points. Its count includes its share of the bonds, so a formally empty shell has one too.", "Energies are from the Fermi level, and states are counted down to −12 eV, or −17 for La 5d. A shell may have gaps between its marks, so its centre is a mean and needn't be a level. Weight in a distant band can pull a mark far out, and the centre too.", "Densities of states are of both spins, and are converged to about 5%, except beside narrow peaks and in dips. Those at the Fermi level are averaged over about 0.1 eV, so beside a steep edge they take in its tail.", "The rest of the states lies in shells that aren't named, such as most elements' outer s, or in no orbital, as between the atoms. Most metals' empty p shells aren't projected on, so their neighbours' counts and shares take in part of that weight.", "The empty d shell of Sr is projected on for the shares, and not for the counts.", "The d shells of Sr and La are wide enough to take in part of the neighbours' states, so their weight in the filled states and at the Fermi level can be too high.", "The f shell of La is empty in the free atom, so its count is mixed in from other states, and its weight in the filled states and at the Fermi level depends much on the projection."], "values": {"filled_shells": {"La 5d": {"electrons_per_atom": 2.8, "centre_eV": -1.71, "lower_mark_eV": -3.1, "upper_mark_eV": -0.2}, "La 4f": {"electrons_per_atom": 0.2, "centre_eV": -1.66, "lower_mark_eV": -2.8, "upper_mark_eV": -0.2}, "Rh 4d": {"electrons_per_atom": 8.6, "centre_eV": -2.54, "lower_mark_eV": -3.1, "upper_mark_eV": -1.6}}, "states_at_the_fermi_level_per_eV_per_atom": 0.61, "mean_states_per_eV_per_atom_in_ranges_from_the_fermi_level": {"−1.5 to 0 eV": 0.62, "−0.3 to 0 eV": 0.79, "0 to 0.3 eV": 0.53, "0 to 1.5 eV": 0.69}, "shares_at_the_fermi_level_percent": {"La 5d": 29, "Sr 4d": 23, "Rh 4d": 10, "La 4f": 3, "the rest": 35}, "states_at_the_fermi_level_per_eV_per_atom_of_its_element": {"Sr 4d": 0.72, "La 5d": 0.89, "La 4f": 0.098, "Rh 4d": 0.3}}, "structure": {"cell": {"a": 5.351, "c": 5.233}, "sites": [["Sr", "1a", 0, 0, 0], ["La", "1c", 0.5, 0.5, 0], ["Mg", "2e", 0, 0.5, 0.5], ["Rh", "1d", 0.5, 0.5, 0.5]], "relaxed_in": "r²SCAN", "starting_structure": "a calculated one from the Alexandria database"}, "ground_state": {"method": "r²SCAN", "program": "our DFT code", "energy_above_hull_meV_per_atom": 74, "magnetic_order": "none"}, "notes_on_the_results": {"notes": ["Within 1.5 eV of the Fermi level the density of states, per eV and atom and averaged over about 0.1 eV, is highest (1.15) at +1.10 eV. Within 1.5 eV of the Fermi level it is lowest (0.39) at −1.25 eV."]}, "run_times": {"this_property": ["Our DFT code, r²SCAN single point with density of states, 2 runs (5 atoms, 7×7×7 k-mesh, 1,872-point k-mesh for the density of states): 26 to 33 s each on 4 vCPUs.", "Of these, the runs added for the analysis of the shells (methods run: r²SCAN) used 2.2 vCPU-minutes.", "Of these, the runs added for the analysis of the Fermi level (methods run: r²SCAN) used 1.7 vCPU-minutes.", "A calculation may also rest on runs that weren't added for it."]}}